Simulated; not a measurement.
{"formula": "VWIr6", "space_group": "P-6m2", "property": "Bader charges", "method": {"name": "r²SCAN, with Bader's analysis of the density", "program": "our DFT code", "known_error": "In our tests on over 100 crystals, our DFT code's and VASP's mean charges of an element differed by 0.01 e in the median, and by about 0.3 e at most, in perchlorates, where our DFT code's match a calculation with all the electrons."}, "notes": ["A Bader charge is not an oxidation state: in a salt it's usually smaller, and in an alloy it also counts how the atoms share the space.", "Our own script averages the atoms' charges, and gives any maximum of the density on a bond between two like atoms of a non-metal or metalloid to those atoms.", "Electrons between the atoms, as in an electride, count as an atom's unless the density has a maximum there.", "The values leave out spin–orbit coupling."], "values": {"mean_charges_e": {"V": 1.4, "W": 1.35, "Ir": -0.46}, "mean_basin_volumes_Å3": {"V": 8.6, "W": 11.8, "Ir": 15.5}}, "structure": {"cell": {"a": 5.47, "c": 4.361}, "sites": [["V", "1a", 0, 0, 0], ["W", "1d", "1/3", "2/3", 0.5], ["Ir", "3j", 0.5007, 0.4993, 0], ["Ir", "3k", 0.8343, 0.1657, 0.5]], "relaxed_in": "r²SCAN", "starting_structure": "a calculated one from the Open Quantum Materials Database"}, "ground_state": {"method": "r²SCAN", "program": "our DFT code", "energy_above_hull_meV_per_atom": 0, "magnetic_order": "none"}, "run_times": {"this_property": ["Our DFT code, r²SCAN single point with Bader charges (8 atoms, 972 k-points): 38 s on 4 vCPUs (AMD EPYC)."]}}